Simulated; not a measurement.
{"formula": "Na2Eu2Ti3O10", "space_group": "I4/mmm", "property": "electric field gradients and quadrupole couplings", "method": {"name": "r²SCAN", "program": "dft", "known_error": "In our tests on 74 crystals, none a known magnet or with a U, 83 quadrupole couplings lay typically 10% from the measured ones, but small ones can be far off, and in four salts with nearly degenerate d orbitals Fe's Mössbauer splittings were mostly 1.6 to 3 times too large."}, "notes": ["The gradients are for atoms at rest. Vzz is the tensor's principal value of largest size. A coupling is the size of eQVzz/h, for the isotope's tabulated quadrupole moment Q (Stone, IAEA, INDC(NDS)-0833, 2021). A site's number counts its element's sites in the structure's order.", "Spin–orbit coupling is left out, which can move the gradients at and beside Eu. In our tests it moved some heavy elements' by next to nothing, and Bi's in Bi₂Se₃ by over half.", "The gradients are those of the magnetic state, whose order, uneven filling of the orbitals or slight distortion can give a site a gradient or an asymmetry that the structure's symmetry forbids. Where it makes a site's atoms differ, the largest is given. An NQR line leaves out the hyperfine field of that order, which would split it.", "The remaining notes are on the crystal's structure and ground state.", "r²SCAN can make the volume of a compound of divalent Eu 5% too small. It also binds trivalent Eu too weakly, by about 0.6 eV for each Eu atom beyond its usual error, in our test against measurement.", "r²SCAN can choose the wrong magnetic order in a metal."], "caution": "The crystal's structure or ground state is in some doubt; see the notes after the results.", "values": {"sites": {"Na": {"Vzz_1e21_V_per_m2": -0.7, "asymmetry": 0.0, "Vzz_axis": "along c (towards a neighbouring O)", "isotope": "23Na", "quadrupole_coupling_size_MHz": 1.76, "highest_NQR_line_MHz": 0.882}, "Eu": {"Vzz_1e21_V_per_m2": null}, "Ti1": {"Vzz_1e21_V_per_m2": -1.82, "asymmetry": 0.0, "isotope": "49Ti", "quadrupole_coupling_size_MHz": 10.8, "highest_NQR_line_MHz": 2.32}, "Ti2": {"Vzz_1e21_V_per_m2": -2.17, "asymmetry": 0.0, "isotope": "49Ti", "quadrupole_coupling_size_MHz": 13.0, "highest_NQR_line_MHz": 2.78}, "O1": {"Vzz_1e21_V_per_m2": -1.34, "asymmetry": 0.77, "isotope": "17O", "quadrupole_coupling_size_MHz": 0.83, "highest_NQR_line_MHz": 0.228}, "O2": {"Vzz_1e21_V_per_m2": -2.1, "asymmetry": 0.0, "isotope": "17O", "quadrupole_coupling_size_MHz": 1.3, "highest_NQR_line_MHz": 0.391}, "O3": {"Vzz_1e21_V_per_m2": -3.0, "asymmetry": 0.0, "isotope": "17O", "quadrupole_coupling_size_MHz": 1.86, "highest_NQR_line_MHz": 0.558}, "O4": {"Vzz_1e21_V_per_m2": -1.53, "asymmetry": 0.25, "isotope": "17O", "quadrupole_coupling_size_MHz": 0.945, "highest_NQR_line_MHz": 0.28}}}, "structure": {"cell": {"a": 3.82, "c": 28.251}, "sites": [["Na", "4e", 0, 0, 0.2885], ["Eu", "4e", 0, 0, 0.4248], ["Ti", "2a", 0, 0, 0], ["Ti", "4e", 0, 0, 0.1463], ["O", "4c", 0, 0.5, 0], ["O", "4e", 0, 0, 0.0674], ["O", "4e", 0, 0, 0.208], ["O", "8g", 0, 0.5, 0.1317]], "relaxed_in": "r²SCAN", "starting_structure": "a calculated one from the Materials Project"}, "ground_state": {"method": "r²SCAN", "program": "dft", "energy_above_hull_meV_per_atom": 59, "magnetic_order": "ferromagnetic", "kind_of_order_is_decided_in_this_method": false}, "notes_on_the_results": {"notes": ["In 10²¹ V/m², Vzz comes out as +2.93 (asymmetry 0.00) at Eu. That isn't given as a value, since the f shell isn't half full, and this calculation can't be relied on for which of its orbitals are filled.", "At Ti1, Ti2, O1, O2, O3 and O4, a coarser mesh of k-points may change the gradient by up to a quarter, or by 0.04 × 10²¹ V/m² where it is small.", "The remaining notes are on the crystal's structure and ground state.", "Its Eu has a moment of about 6 μB, which marks it as trivalent, or nearly so. The real trivalent ion has no moment in its ground state, since its orbital moment, which is left out here, cancels its spin. r²SCAN also puts its one empty majority-spin 4f level at or just above the Fermi level, which closes any real gap or makes it far too narrow.", "The magnetic order is undecided, since the lowest states are too close to rank with confidence.", "r²SCAN puts europium's filled 4f states too high, which often closes a gap, and then makes its magnetic order unreliable. In that functional the crystal's electrons nearly fill whole bands, so the real one may well be a semiconductor."]}, "run_times": {"this_property": ["r²SCAN single point with electric field gradients, 2 runs (17 atoms, spin-polarised): 61 s (484 k-points) and 78 s (1,152 k-points) on 16 vCPUs (AMD EPYC)."]}}